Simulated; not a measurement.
{"formula": "RbSrNbO4", "space_group": "P2_1/m", "property": "relaxed structure and formation energy", "method": {"name": "r²SCAN", "program": "dft", "known_error": "On oxides and halides in our tests, it missed measured formation enthalpies by 0.07 eV per atom and volumes by 1% on average. Its competing phases and elements may have used any of our builds. Put on one zero, their energies agreed within 0.13 meV per atom in nine of ten, but about one magnetic run in fifty ended in another state."}, "notes": ["A learned potential took the relaxation's first steps, and DFT finished it. No distortion of lower symmetry was looked for, except any that an order of spins or orbitals brings, so the crystal may be unstable against one.", "The hull is built from a list of measured and predicted phases of these elements, in the same method. Most of those were relaxed by a learned potential and then loosely by DFT, which in a few left the potential's cell as it was.", "In our tests the cohesive energies of 22 transition metals missed by 0.4 eV per atom on average, and a compound carries its elements' errors in proportion.", "A label such as O1 counts that element's sites, in the structure's order.", "The formation energy is relative to bcc Rb, fcc Sr (ferromagnetic in r²SCAN, unlike the real metal; the moments lower that metal by about 8 meV per Sr atom), bcc Nb and O₂ molecules.", "Our list of phases has no other structure of this formula, so none was compared.", "In a wide-gap oxide of Ti, V, Nb, Ta, Mo or W, the gap in r²SCAN is typically 0 to 15% below the measured edge of absorption, by our tests."], "values": {"formation_energy_eV_per_atom": -2.796, "energy_above_hull_meV_per_atom": 88, "cohesive_energy_eV_per_atom": 5.7, "band_gap_eV": 4.73, "gap_is_direct": false, "least_direct_gap_eV": 4.75, "density_g_per_cm3": 3.7, "volume_Å3_per_atom": 21.14, "magnetic_order": "none", "dimensions_of_bonding": 3, "is_polar": false, "nearest_neighbours_Å": {"Nb–O": 1.83, "Sr–O": 2.46, "Rb–O": 2.78}, "neighbours": {"Rb": "8 O at 2.78 to 3.58 Å", "Sr": "6 O at 2.46 to 2.66 Å [distorted SrO₆ trigonal prism]", "Nb": "4 O (1 at 1.83, 1 at 1.85 and 2 at 1.87 Å) [NbO₄ tetrahedron, angles 100 to 117°]", "O1": "1 Nb at 1.83 Å, 1 Sr at 2.57 Å and 1 Rb at 2.78 Å", "O2": "1 Nb at 1.85 Å, 1 Sr at 2.58 Å and 3 Rb (1 at 2.85 and 2 at 3.34 Å)", "O3": "1 Nb at 1.87 Å, 2 Sr at 2.46 and 2.66 Å and 2 Rb at 3.11 and 3.58 Å"}, "shortest_distances_of_other_pairs_Å": {"Sr–Nb": 3.28, "Rb–Nb": 3.76, "Rb–Sr": 3.84, "Sr–Sr": 3.98}, "lowest_mixture_of_other_formulas": [{"formula": "Sr4Nb2O9", "space_group": "P6_3/m", "share_of_atoms": 0.429, "formation_energy_eV_per_atom": -3.182, "structure_is_from": "the Materials Project"}, {"formula": "Rb2SrNb2O7", "space_group": "I4/mmm", "share_of_atoms": 0.343, "formation_energy_eV_per_atom": -2.861, "structure_is_from": "OQMD"}, {"formula": "Rb3NbO4", "space_group": "Pnma", "share_of_atoms": 0.229, "formation_energy_eV_per_atom": -2.359, "structure_is_from": "Alexandria"}], "energy_above_that_mixture_meV_per_atom": 88}, "structure": {"cell": {"a": 6.396, "b": 6.307, "c": 7.616, "beta": 105.61}, "sites": [["Rb", "2e", 0.2042, 0.25, 0.4265], ["Sr", "2e", 0.3038, 0.25, 0.9465], ["Nb", "2e", 0.7713, 0.25, 0.8371], ["O", "2e", 0.9622, 0.25, 0.064], ["O", "2e", 0.9514, 0.25, 0.6834], ["O", "4f", 0.4206, 0.5229, 0.1837]], "relaxed_in": "r²SCAN", "before_relaxation": {"source": "a calculated one from the Alexandria database", "space_group": "P2_1/m", "cell": {"a": 6.474, "b": 6.442, "c": 7.771, "beta": 103.54}, "sites": [["Rb", "2e", 0.1942, 0.25, 0.4166], ["Sr", "2e", 0.3071, 0.25, 0.9469], ["Nb", "2e", 0.7796, 0.25, 0.842], ["O", "2e", 0.964, 0.25, 0.065], ["O", "2e", 0.9653, 0.25, 0.6888], ["O", "4f", 0.4103, 0.5233, 0.1765]]}}, "notes_on_the_results": {"notes": ["Through its 6 O, Sr shares edges with 2 Sr and 2 Nb, and corners with 2 Nb. Through its 4 O, Nb shares edges with 2 Sr, and corners with 2 Sr. That count leaves out Rb.", "No moments survive from a start with parallel spins.", "The band gap is indirect, from the zone-boundary point k = (0.5, 0, 0) to Γ. The least direct gap lies at Γ. Here k is in the reciprocal axes of the conventional cell."]}, "run_times": {"relaxation_and_ground_state": ["The learned potential PET-MAD, first guess at the structure, which DFT may not use (14 atoms): 14 s on 4 vCPUs (AMD EPYC).", "r²SCAN single point, 2 runs (14 atoms): 21 s (36 k-points, spin-polarised) and 35 s (126 k-points) on 4 vCPUs (Intel Xeon).", "r²SCAN relaxation (14 atoms, 36 k-points, 6 steps): 12 s on 16 vCPUs (Intel Xeon).", "r²SCAN single point with band energies (14 atoms, 36 k-points, bands at 100 k-points): 25 s on 16 vCPUs (Intel Xeon).", "r²SCAN single point with band energies (14 atoms, 36 k-points, bands at 20 k-points): 21 s on 4 vCPUs (Intel Xeon).", "Together these used 16 vCPU-minutes."]}}